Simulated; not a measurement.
{"formula": "Sc3Zn2Al", "space_group": "Cmmm", "property": "Bader charges", "method": {"name": "r²SCAN, with Bader's analysis of the density", "program": "our DFT code", "known_error": "In our tests on over 100 crystals, our DFT code's and VASP's mean charges of an element differed by 0.01 e in the median, and by about 0.3 e at most, in perchlorates, where our DFT code's match a calculation with all the electrons."}, "notes": ["A Bader charge is not an oxidation state: in a salt it's usually smaller, and in an alloy it also counts how the atoms share the space.", "Our own script averages the atoms' charges, and gives any maximum of the density on a bond between two like atoms of a non-metal or metalloid to those atoms.", "Electrons between the atoms, as in an electride, count as an atom's unless the density has a maximum there."], "structure": {"cell": {"a": 4.734, "b": 14.221, "c": 3.342}, "sites": [["Sc", "2a", 0, 0, 0], ["Sc", "4i", 0, 0.3294, 0], ["Zn", "4j", 0, 0.1631, 0.5], ["Al", "2c", 0.5, 0, 0.5]], "relaxed_in": "r²SCAN", "starting_structure": "a calculated one from the Alexandria database"}, "values": {"mean_charges_e": {"Sc": 1.39, "Zn": -1.41, "Al": -1.36}, "mean_basin_volumes_Å3": {"Sc": 12.4, "Zn": 24.4, "Al": 26.3}}, "ground_state": {"method": "r²SCAN", "program": "our DFT code", "energy_above_hull_meV_per_atom": 0, "magnetic_order": "none"}, "run_times": {"this_property": ["Our DFT code, r²SCAN single point with Bader charges (6 atoms, 768 k-points): 19 s on 4 vCPUs (AMD EPYC)."]}}